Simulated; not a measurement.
{"formula": "Sc2Ni3Cu4", "space_group": "Fmmm", "property": "relaxed structure and formation energy", "method": {"name": "r²SCAN", "program": "dft", "known_error": "On alloys and other crystals with few anions or none in our tests, it missed measured formation enthalpies by 0.05 eV per atom and volumes by 1.5% on average. Its competing phases and elements may have used any of our builds. Put on one zero, their energies agreed within 0.13 meV per atom in nine of ten, but about one magnetic run in fifty ended in another state."}, "notes": ["A learned potential took the relaxation's first steps, and DFT finished it. No distortion of lower symmetry was looked for, except any that an order of spins or orbitals brings, so the crystal may be unstable against one.", "The hull is built from a list of measured and predicted phases of these elements, in the same method. Most of those were relaxed by a learned potential and then loosely by DFT, which in a few left the potential's cell as it was.", "In our tests the cohesive energies of 22 transition metals missed by 0.4 eV per atom on average, and a compound carries its elements' errors in proportion.", "The states at the Fermi level are averaged over about 0.1 eV.", "A label such as Ni1 counts that element's sites, in the structure's order.", "The formation energy is relative to hcp Sc (ferromagnetic in r²SCAN, unlike the real metal; the moments lower that metal by about 40 meV per Sc atom), ferromagnetic fcc Ni and fcc Cu.", "Our list of phases has no other structure of this formula, so none was compared."], "caution": "Some of these results are doubtful; see the notes after them.", "values": {"formation_energy_eV_per_atom": -0.309, "energy_above_hull_meV_per_atom": 0, "cohesive_energy_eV_per_atom": 4.49, "band_gap_eV": 0.0, "states_at_fermi_level_per_eV_per_atom": 0.63, "unenhanced_sommerfeld_coefficient_mJ_per_K2_per_mol_of_atoms": 1.48, "density_g_per_cm3": 7.33, "volume_Å3_per_atom": 13.09, "magnetic_order": "none", "dimensions_of_bonding": 3, "is_polar": false, "nearest_neighbours_Å": {"Ni–Ni": 2.34, "Cu–Cu": 2.39, "Sc–Cu": 2.75}, "neighbours": {"Sc": "8 Cu (4 at 2.75, 2 at 2.79 and 2 at 2.84 Å), 6 Ni (2 at 2.81 and 4 at 2.84 Å) and 1 Sc at 3.11 Å", "Ni1": "4 Ni at 2.38 Å, 4 Cu at 2.49 Å and 4 Sc at 2.81 Å [icosahedron]", "Ni2": "4 Ni (2 at 2.34 and 2 at 2.38 Å), 4 Cu at 2.50 Å and 4 Sc at 2.84 Å [icosahedron]", "Cu": "6 Cu (1 at 2.39 and 5 at 2.71 to 3.02 Å), 3 Ni (1 at 2.49 and 2 at 2.50 Å) and 4 Sc (2 at 2.75, 1 at 2.79 and 1 at 2.84 Å)"}, "lowest_mixture_of_other_formulas": [{"formula": "ScNi2", "space_group": "Fd-3m", "share_of_atoms": 0.5, "formation_energy_eV_per_atom": -0.488, "structure_is_from": "the Materials Project"}, {"formula": "ScCu5", "space_group": "F-43m", "share_of_atoms": 0.333, "formation_energy_eV_per_atom": -0.166, "structure_is_by_analogy": true}, {"formula": "Cu", "share_of_atoms": 0.167}], "energy_above_that_mixture_meV_per_atom": -10}, "structure": {"cell": {"a": 4.674, "b": 8.285, "c": 12.166}, "sites": [["Sc", "8i", 0, 0, 0.3723], ["Ni", "4a", 0, 0, 0], ["Ni", "8e", 0.25, 0.25, 0], ["Cu", "16m", 0, 0.1633, 0.1715]], "relaxed_in": "r²SCAN", "before_relaxation": {"source": "a calculated one from the Alexandria database", "space_group": "Fmmm", "cell": {"a": 4.731, "b": 8.367, "c": 12.291}, "sites": [["Sc", "8i", 0, 0, 0.373], ["Ni", "4a", 0, 0, 0], ["Ni", "8e", 0.25, 0.25, 0], ["Cu", "16m", 0, 0.1623, 0.1718]]}}, "notes_on_the_results": {"notes": ["In a separate calculation of its elastic constants at 0 K, a strain lowered the structure's energy, so it came out mechanically unstable. These values are for it undistorted.", "The relaxed crystal is itself among the listed phases, one from Alexandria.", "No lower state came from starting with parallel or opposed spins."]}, "run_times": {"relaxation_and_ground_state": ["The learned potential PET-OMat, first guess at the structure, which DFT may not use (9 atoms): 13 s on 4 vCPUs (AMD EPYC).", "r²SCAN single point, 12 runs: from 6 s (9 atoms, 324 k-points, light settings) to 1.7 min (18 atoms, 180 k-points, spin-polarised, light settings) on 4 vCPUs, summing to 6.4 min.", "r²SCAN relaxation (9 atoms, 324 k-points, 5 steps): 16 s on 4 vCPUs (AMD EPYC 9R45).", "r²SCAN single point with band energies (9 atoms, 480 k-points, bands at 344 k-points): 32 s on 4 vCPUs (AMD EPYC 9R45).", "Together these used 30 vCPU-minutes."]}}